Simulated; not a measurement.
{"formula": "FeP4", "space_group": "P2_1/c", "property": "the gap in a hybrid whose exact exchange follows the crystal's screening at every distance", "method": {"name": "a range-separated dielectric-dependent hybrid, starting from the crystal as relaxed in r²SCAN", "program": "dft", "run_in": "DD-RSH-CAM", "in_general": "DD-RSH-CAM (Chen et al., 2018, Phys. Rev. Materials 2, 073803) has full exact exchange at short range, and at long range a share 1/ε∞, by r²SCAN. Elements beyond Ni bring spin–orbit coupling, except beside some lanthanides. Zero-point motion is omitted. On 37 semiconductors without O or Cu, at measured cells, its mean error was 0.16 eV, and plain HSE06's 0.22. Many oxides' gaps are 0.5 to 1 eV too wide. The DFT code gives the permittivity, the screening and the levels. Our own scripts fit the range, and find the band edges, taking levels between the k-mesh's points from a like hybrid of shorter range.", "caveats": ["Where a band edge is made of d levels whose shell isn't full, DD-RSH-CAM's gap can be far too wide: by 1 to 3 eV in the monoxides from MnO to NiO (Liu et al., 2020, J. Phys.: Condens. Matter 32, 015502). In our tests it is 0.7 eV too wide in TiO₂, whose shell is empty, and in LiCoO₂, whose cobalt has no moment, it is 6.5 eV where HSE06 gives 4.2.", "If this gap lies between the filled and the empty d levels of Fe, a hybrid may overstate it, since in pyrite HSE06 sets such levels over 1 eV farther apart than GW does (Zhang and Jiang, 2021, Front. Chem. 9, 747972)."]}, "notes": ["The DFT code calculated the crystal as relaxed in r²SCAN, with no atom moved, and made its orbitals self-consistent in the dielectric-dependent hybrid DD-RSH-CAM. Here its share of exact exchange falls from 100% at short range to 6.2% at long range, and the rest is PBE's. The share is half way down when two electrons are 0.34 Å apart.", "If this gap lies between the filled and the empty d levels of Fe, a hybrid may overstate it, since in pyrite HSE06 sets such levels over 1 eV farther apart than GW does (Zhang and Jiang, 2021, Front. Chem. 9, 747972).", "Where a band edge is made of d levels whose shell isn't full, DD-RSH-CAM's gap can be far too wide: by 1 to 3 eV in the monoxides from MnO to NiO (Liu et al., 2020, J. Phys.: Condens. Matter 32, 015502). In our tests it is 0.7 eV too wide in TiO₂, whose shell is empty, and in LiCoO₂, whose cobalt has no moment, it is 6.5 eV where HSE06 gives 4.2."], "values": {"band_gap_by_DD-RSH-CAM_in_eV": 1.82, "excess_of_the_least_direct_gap_over_the_band_gap_by_DD-RSH-CAM_in_eV": 0, "electronic_permittivity_by_r²SCAN": 16.26, "inverse_range_of_the_screening_in_Å⁻¹": 1.4}, "structure": {"cell": {"a": 4.615, "b": 13.641, "c": 6.997, "beta": 101.57}, "sites": [["Fe", "2a", 0, 0, 0], ["Fe", "4e", 0.1426, 0.1695, 0.3812], ["P", "4e", 0.0725, 0.7249, 0.8644], ["P", "4e", 0.1961, 0.5535, 0.2506], ["P", "4e", 0.2636, 0.6129, 0.6953], ["P", "4e", 0.3455, 0.1072, 0.1465], ["P", "4e", 0.3686, 0.056, 0.5706], ["P", "4e", 0.4927, 0.2195, 0.9686]], "relaxed_in": "r²SCAN", "starting_structure": "a calculated one from the Materials Project"}, "notes_on_the_results": {"notes": ["The share at long range is the inverse of the electronic permittivity, which by perturbation theory in r²SCAN is 16.3, the mean of the principal values 16.0, 16.2 and 16.6.", "The inverse range, μ = 1.40 Å⁻¹, is fitted to the screening, as calculated at 1824 wavevectors in the random-phase approximation on r²SCAN's bands.", "Band gap in DD-RSH-CAM, without spin–orbit coupling: 1.82 eV, direct, at the zone-boundary point k = (0.5, 0, 0). Here k is in the reciprocal axes of the conventional cell."]}, "run_times": {"this_calculation": ["r²SCAN DFPT permittivity and Born charges with their ground state (30 atoms, 56 k-points, further k-points of its own for the field's response): 98 s on 16 vCPUs (AMD EPYC).", "RPA@r²SCAN dielectric matrix at one q-point with its ground state (30 atoms, 2 k-points, 1,800 empty bands, 150 eV screening cutoff): 3.1 min on 16 vCPUs (Intel Xeon).", "DD-RSH-CAM single point (30 atoms, 36 k-points): 2.7 min on 32 vCPUs (AMD EPYC).", "DD-RSH-CAM's screened stand-in single point with band energies (30 atoms, 36 k-points, bands at 9 k-points): 9.1 min on 32 vCPUs (AMD EPYC).", "Together these used 7.5 vCPU-hours."]}}